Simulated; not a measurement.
{"reaction": "Ni(dmap)2 + NH3 → Ni(NH2)(dmap) + Hdmap", "what": "Exchange of dmap in bis(1-dimethylamino-2-propoxo)nickel with NH3, in the gas", "ligands": {"dmap": "1-dimethylamino-2-propoxo", "NH2": "amido"}, "about": "Each species is calculated as one uncharged molecule in vacuum, in its lowest form found, whatever its form in a real solid, liquid or vapour. Molecules are chosen to fill series, and some have never been made.", "series": ["Exchange of X in NiX2 with NH3, in the gas", "Exchange of dmap in Ni(dmap)2 with a co-reactant, in the gas"], "method": {"program": "The DFT code, in Gaussian basis sets, with all electrons and scalar relativity (X2C).", "structures": "Shapes, conformers and spins were searched with the learned potential OrbMol-v2. The lowest few of each spin were then relaxed in PBE0-D3(BJ), which also gave the harmonic vibrations. That used x2c-TZVPPall on C and H, and the energies' basis on other atoms.", "energies": "Single points on those structures, each with a search for lower electronic states, in x2c-TZVPPall (quadruple zeta from K on) with added diffuse functions, and with no counterpoise correction. Open shells are unrestricted, and so is a singlet where that lowers it. Each species has the spin that is lowest in ωB97M-V, which is the main method. ωB97M(2) is a double hybrid. Its second-order term can fail badly for a partly filled d shell, above all in the first row.", "CCSD(T)": "On restricted Hartree–Fock orbitals, in x2c-TZVPPall, plus MP2's change on going to x2c-QZVPPall with added diffuse functions. Hf to Hg instead have cc-pwCVTZ-PP and cc-pwCVQZ-PP, with core potentials. The valence is correlated, with any shells just under it, and the rest is frozen. It isn't extrapolated to a complete basis.", "thermal_terms": "An ideal gas at 1 bar, of rigid rotors with PBE0-D3(BJ)'s unscaled harmonic vibrations. The entropy of modes under about 100 cm⁻¹ is damped by Grimme's formula. Only one conformer counts, so entropies and free energies of floppy molecules are rough. All the methods share these terms, and the spin–orbit shift.", "charges_and_bond_orders": "Intrinsic charges and spin populations come from the DFT code's own form of intrinsic atomic orbitals, and bond orders are Wiberg–Mayer indices in similar orbitals.", "spin_orbit_coupling": "Only degenerate radicals' first-order lowering is counted, from their PBE0 orbitals, or for a free atom from the DFT code's built-in PBE atom."}, "check_against_measurements": "This reaction counts as unchecked, as the check had too few cases like it. On 30 measured exchange enthalpies (nearly all the mean, per ligand, of replacing all of a centre's halides, methyls or hydrides with HF or water), ωB97M-V is off by a mean of 5 kJ/mol (11%), and passes the marks that were set beforehand.", "check_of_the_search": "Of 139 random reactions that were searched again, with 2.5 times the effort and other random starts, 0 of 263 species and 2 of 32 saddles came out over 4 kJ/mol lower. The largest fall in a barrier was 41 kJ/mol (13%). The reaction enthalpies moved by a mean of 0.1 kJ/mol (0.04%). That leaves out 1 whose repeat hadn't ended.", "doubts": ["Some of these results are doubtful; see the notes after them."], "products_less_reactants": {"enthalpy_at_298_K_kJ_per_mol": {"ωB97M-V": 116.0, "PBE0-D3(BJ)": 99.1, "r²SCAN-D4": 119.2, "ωB97M(2)": 167.1, "CCSD(T)": 149.3}, "agreement": "The 5 values agree on its sign. They span 68 kJ/mol, or 59% of ωB97M-V's.", "its_parts_kJ_per_mol": {"ωB97M-V electronic energy": 119.1, "spin–orbit shift": 0.0, "PBE0-D3(BJ) zero-point energy": -2.6, "heating to 298 K": -0.6}, "PBE0-D3(BJ)_entropy_at_298_K_J_per_mol_K": 91, "ωB97M-V_Gibbs_energy_at_1_bar_kJ_per_mol": {"298 K": 89, "500 K": 70, "700 K": 51}, "D3(BJ)_dispersion's_part_of_PBE0's_value_kJ_per_mol": 15.4}, "barrier": {"path": "One step, in the reactant's spin, in which one molecule of the co-reactant binds to the centre, and passes a hydrogen to the leaving ligand's donor atom. No other mechanism was searched, and one may be faster. No saddle in the product's spin was searched, nor the crossing to it, so the real rate may be higher or lower by powers of ten. Any complex of the two reactants isn't calculated here. Where a Lewis acid meets a base such as NH3 or H2O, the barrier from their complex can be higher by 100 kJ/mol or more.", "search": "It's the lowest found in 24 tries with the learned potential OrbMol-v2, refined in ωB97M-V. It was followed downhill to both sides in ωB97M-V too.", "check_against_measurements": "This kind of step is unchecked, as the check had no such case. A check on 9 measured activation energies (of β-hydride elimination from alkyls of B, Al and Ga, and of the decay of SiH4, Si2H6 and GeH4) missed its marks, as only 5 gave a saddle in PBE0. With ωB97M-V added for such saddles, 9 of the same cases give one, and ωB97M-V is off by a mean of 10 kJ/mol (6.3%), and most on Si2H6, whose saddle lies under its products. Its changes between like molecules are 83% off, and too few are clear for a verdict.", "notes": ["PBE0-D3(BJ) gave no saddle here that could be followed down to both sides, so for this barrier the structures and vibrations of the saddle and the reactants are ωB97M-V's.", "The saddle is a singlet, and leads to products of that spin or to their complex. Reaching the triplet product needs a change of spin, and a saddle in that spin may lie lower.", "In enthalpy the saddle lies below the separate products, so parting those takes more than this barrier."], "from_the_separate_reactants_to_the_saddle_without_tunnelling": {"enthalpy_at_298_K_kJ_per_mol": {"ωB97M-V": 69.1, "PBE0-D3(BJ)": 56.3, "r²SCAN-D4": 69.2, "ωB97M(2)": 106.6, "CCSD(T)": 95.9}, "agreement": "The 5 values agree on its sign. They span 50 kJ/mol, or 73% of ωB97M-V's.", "its_parts_kJ_per_mol": {"ωB97M-V electronic energy": 77.3, "spin–orbit shift": 0.0, "ωB97M-V zero-point energy": -4.2, "heating to 298 K": -4.0}, "ωB97M-V_entropy_at_298_K_J_per_mol_K": -147, "ωB97M-V_Gibbs_energy_at_1_bar_kJ_per_mol": {"298 K": 113, "500 K": 144, "700 K": 174}, "D3(BJ)_dispersion's_part_of_PBE0's_value_kJ_per_mol": -15.8}, "saddle_in_ωB97M-V_with_PBE0's_charges_and_orders": {"imaginary_wavenumber_cm⁻¹": 982, "breaking": [{"bond": "N–H", "length_Å": 1.213, "order": 0.54}, {"bond": "Ni–O", "length_Å": 2.436, "order": 0.1}], "forming": [{"bond": "O–H", "length_Å": 1.294, "order": 0.35}, {"bond": "Ni–N", "length_Å": 2.0, "order": 0.35}], "moving_hydrogen's_intrinsic_charge_e": 0.31, "centre's_intrinsic_charge_e": 1.09, "atoms_Å": "Ni 0.000 0.000 0.000; O -1.683 -0.280 -0.747; C -2.771 -0.101 0.097; C -3.838 -1.157 -0.155; C -2.291 -0.161 1.543; N -1.018 0.578 1.662; C -0.423 0.340 2.978; C -1.230 2.029 1.495; H -3.237 0.885 -0.072; H -4.178 -1.095 -1.187; H -3.418 -2.151 0.006; H -4.701 -1.025 0.502; H -3.029 0.235 2.252; H -2.082 -1.203 1.802; H -0.225 -0.723 3.107; H 0.507 0.899 3.065; H -1.103 0.669 3.771; H -1.672 2.224 0.523; H -0.268 2.533 1.532; H -1.896 2.405 2.281; O 1.532 1.894 0.019; C 2.144 1.940 -1.226; C 3.578 2.457 -1.141; C 2.158 0.552 -1.889; N 0.832 -0.101 -1.873; C 0.949 -1.506 -2.280; C -0.054 0.593 -2.828; H 1.588 2.623 -1.887; H 4.174 1.801 -0.503; H 4.053 2.514 -2.124; H 3.579 3.450 -0.696; H 2.510 0.623 -2.927; H 2.859 -0.092 -1.357; H 1.361 -1.588 -3.292; H -0.039 -1.961 -2.251; H 1.604 -2.034 -1.589; H -0.217 1.615 -2.498; H -1.012 0.088 -2.853; H 0.410 0.600 -3.821; N 1.732 -0.361 0.932; H 1.881 0.799 0.614; H 2.404 -0.986 0.508; H 1.734 -0.552 1.923"}}, "rates": {"method": "Transition-state theory for this one path, with no tunnelling or recrossing, for a free precursor molecule in 100 Pa of the co-reactant. It's capped where the step or its reverse would outrun the collisions of hard spheres 5 Å across. Where the two bind by over about 90 kJ/mol, most of the precursor can be held as their complex, and reacts more slowly than this. No saddle in the product's spin was searched, nor the crossing to it, so the real rate may be higher or lower by powers of ten. It's the forward rate alone, in the high-pressure limit, so a small molecule at a reactor's pressure can be far slower, and a surface far faster. The rates aren't checked against measurements, and an error of 10 kJ/mol changes one 8-fold at 300 °C. The methods share their entropies, whose error can be tenfold too, and isn't in the spread.", "200 °C": {"log10_of_the_rate_per_s": {"ωB97M-V": -5.4, "PBE0-D3(BJ)": -4.0, "r²SCAN-D4": -5.4, "ωB97M(2)": -9.6, "CCSD(T)": -8.4}, "spread_across_methods_in_powers_of_ten": 5.6, "in_ωB97M-V": {"set_by": "the saddle", "ΔH_kJ_per_mol": 70, "log10_of_the_prefactor_of_exp(−ΔH/RT)_per_s": 2.3}}, "300 °C": {"log10_of_the_rate_per_s": {"ωB97M-V": -4.0, "PBE0-D3(BJ)": -2.9, "r²SCAN-D4": -4.0, "ωB97M(2)": -7.4, "CCSD(T)": -6.5}, "spread_across_methods_in_powers_of_ten": 4.6, "in_ωB97M-V": {"set_by": "the saddle", "ΔH_kJ_per_mol": 71, "log10_of_the_prefactor_of_exp(−ΔH/RT)_per_s": 2.4}}, "400 °C": {"log10_of_the_rate_per_s": {"ωB97M-V": -3.0, "PBE0-D3(BJ)": -2.0, "r²SCAN-D4": -3.0, "ωB97M(2)": -5.9, "CCSD(T)": -5.1}, "spread_across_methods_in_powers_of_ten": 3.9, "in_ωB97M-V": {"set_by": "the saddle", "ΔH_kJ_per_mol": 72, "log10_of_the_prefactor_of_exp(−ΔH/RT)_per_s": 2.5}}}, "species": [{"species": "Ni(dmap)2", "name": "bis(1-dimethylamino-2-propoxo)nickel", "formula": "C10H24N2NiO2", "spin": "singlet", "spins_tried": ["singlet", "triplet"], "electronic_energies_of_other_low_spins_over_this_one_kJ_per_mol": {"triplet": {"ωB97M-V": 16.0, "PBE0-D3(BJ)": 7.5, "r²SCAN-D4": 21.9, "ωB97M(2)": 67.8}}, "starts_relaxed": {"by the learned potential": 66, "by DFT, until clearly higher": 3}, "in_PBE0-D3(BJ)": {"bonds_to_the_centre": [{"ligand": "dmap", "count": 2, "binds": "by 2 of its 2 possible donor atoms", "distances_Å": {"Ni–O": 1.834, "Ni–N": 1.952}, "sum_of_those_bonds'_orders": 0.8, "ligand's_intrinsic_charge_e": -0.48}], "angles_degrees": {"N–Ni–N": [179], "N–Ni–O": [88, 92], "O–Ni–O": [178]}, "centre's_charge_e": {"intrinsic": 0.96, "Bader": 1.0}, "dipole_moment_D": 0.37, "highest_filled_level_eV": -5.26, "orbital_gap_eV": 5.01, "zero_point_energy_kJ_per_mol": 911.9, "entropy_at_298_K_J_per_mol_K": 546, "strongest_harmonic_infrared_bands_[cm⁻¹,km/mol]": [[678, 117], [973, 108], [1182, 196], [2882, 192], [3019, 271]], "atoms_Å": "Ni 0.000 0.000 0.000; O -1.445 -1.045 -0.430; C -2.505 -0.893 0.446; C -3.393 -2.123 0.451; C -1.933 -0.625 1.828; N -0.867 0.388 1.705; C 0.057 0.328 2.838; C -1.423 1.741 1.610; H -3.139 -0.031 0.159; H -3.774 -2.304 -0.555; H -2.815 -2.999 0.756; H -4.245 -2.008 1.127; H -2.683 -0.305 2.564; H -1.464 -1.544 2.185; H 0.470 -0.676 2.913; H 0.870 1.028 2.660; H -0.465 0.574 3.771; H -2.124 1.797 0.780; H -0.604 2.438 1.434; H -1.946 2.006 2.538; O 1.412 1.099 0.401; C 2.229 1.355 -0.687; C 3.633 1.724 -0.244; C 2.240 0.114 -1.564; N 0.851 -0.360 -1.719; C 0.811 -1.776 -2.085; C 0.129 0.417 -2.730; H 1.840 2.201 -1.287; H 4.070 0.904 0.331; H 4.282 1.946 -1.095; H 3.594 2.605 0.398; H 2.704 0.269 -2.546; H 2.790 -0.668 -1.037; H 1.278 -1.932 -3.065; H -0.227 -2.102 -2.101; H 1.347 -2.357 -1.336; H 0.163 1.476 -2.478; H -0.908 0.087 -2.743; H 0.581 0.271 -3.719"}}, {"species": "NH3", "name": "ammonia", "formula": "H3N", "smiles": "N", "spin": "singlet"}, {"species": "Ni(NH2)(dmap)", "name": "amido(1-dimethylamino-2-propoxo)nickel", "formula": "C5H14N2NiO", "spin": "triplet", "⟨S²⟩_in_ωB97M-V": 2.009, "spins_tried": ["singlet", "triplet"], "electronic_energies_of_other_low_spins_over_this_one_kJ_per_mol": {"broken-symmetry singlet (a mixture of spins, with ⟨S²⟩ = 0.48 in ωB97M-V)": {"ωB97M-V": 50.8, "PBE0-D3(BJ)": 51.0, "r²SCAN-D4": 44.4, "ωB97M(2)": 23.8}}, "starts_relaxed": {"by the learned potential": 66, "by DFT, until clearly higher": 2}, "in_PBE0-D3(BJ)": {"bonds_to_the_centre": [{"ligand": "NH2", "count": 1, "distances_Å": {"Ni–N": 1.793}, "bond_order": 0.75, "relaxed_force_constant_N_per_m": 336, "ligand's_intrinsic_charge_e": -0.57}, {"ligand": "dmap", "count": 1, "binds": "by 2 of its 2 possible donor atoms", "distances_Å": {"Ni–O": 1.797, "Ni–N": 2.098}, "sum_of_those_bonds'_orders": 0.77, "ligand's_intrinsic_charge_e": -0.55}], "angles_degrees": {"N–Ni–N": [106], "N–Ni–O": [87, 167]}, "centre's_charge_e": {"intrinsic": 1.11, "Bader": 1.07}, "centre's_intrinsic_spin_population": 1.59, "dipole_moment_D": 3.78, "highest_filled_level_eV": -6.14, "orbital_gap_eV": 4.99, "zero_point_energy_kJ_per_mol": 520.3, "entropy_at_298_K_J_per_mol_K": 450, "strongest_harmonic_infrared_bands_[cm⁻¹,km/mol]": [[714, 157], [1177, 88], [2928, 65], [3010, 111], [3115, 59]], "atoms_Å": "Ni 0.000 0.000 0.000; N 0.270 1.288 1.218; H 0.562 1.159 2.174; H 0.176 2.276 1.042; O -0.352 -0.985 -1.461; C -0.266 -2.363 -1.319; C 0.281 -3.011 -2.577; C 0.620 -2.695 -0.120; N 0.292 -1.815 1.011; C -0.972 -2.193 1.636; C 1.359 -1.808 2.002; H -1.272 -2.783 -1.140; H 1.278 -2.622 -2.795; H -0.366 -2.775 -3.422; H 0.339 -4.098 -2.479; H 1.657 -2.489 -0.397; H 0.545 -3.751 0.175; H -1.214 -1.480 2.423; H -0.912 -3.201 2.068; H -1.772 -2.175 0.897; H 1.100 -1.130 2.814; H 1.520 -2.810 2.422; H 2.285 -1.463 1.543"}}, {"species": "Hdmap", "name": "1-dimethylamino-2-propanol", "formula": "C5H13NO", "smiles": "C[C@H](O)CN(C)C", "spin": "singlet"}], "notes_on_the_results": {"doubts": ["ωB97M-V's reaction energy is 33 kJ/mol below CCSD(T)'s 152 (both electronic), so the main value is unsure.", "The reaction energy by ωB97M(2) lies 48 kJ/mol outside the range of ωB97M-V, PBE0-D3(BJ) and r²SCAN-D4. Either side may be wrong, as where one determinant describes a species badly.", "ωB97M-V's barrier is 27 kJ/mol below CCSD(T)'s 104 (both electronic), so the main value is unsure.", "The barrier by ωB97M(2) lies 37 kJ/mol outside the range of ωB97M-V, PBE0-D3(BJ) and r²SCAN-D4. Either side may be wrong, as where one determinant describes a species badly.", "In ωB97M-V the triplet of Ni(dmap)2 is only 16 kJ/mol higher, which is too little to be sure of its spin.", "In ωB97M-V, the saddle is a mixture of spins (⟨S²⟩ is 0.67, against 0.00 for a pure singlet), and its energy isn't corrected for that."]}, "run_times": ["search over shapes, conformers and spins, with the learned potential OrbMol-v2, 4 runs (4 to 39 atoms): 11 to 528 s each on 4 vCPUs (AMD EPYC).", "PBE0-D3(BJ) relaxations and vibrations, in the DFT code (39 atoms): 2,002 s on 16 vCPUs (AMD EPYC).", "single points in four functionals, with PBE0's charges and bond orders, in the DFT code, 4 runs (39 to 43 atoms): 428 to 1,237 s each on 16 vCPUs (AMD EPYC).", "PBE0-D3(BJ) relaxations and vibrations, in the DFT code (4 atoms): 7 s on 4 vCPUs (AMD EPYC).", "single points in four functionals, with PBE0's charges and bond orders, in the DFT code, 2 runs (4 atoms): 7 to 15 s each on 4 vCPUs (AMD EPYC).", "PBE0-D3(BJ) relaxations and vibrations, in the DFT code, 2 runs (20 to 23 atoms): 37 to 1,175 s each on 8 vCPUs (AMD EPYC).", "single points in four functionals, with PBE0's charges and bond orders, in the DFT code, 3 runs (20 to 23 atoms): 79 to 853 s each on 8 vCPUs (AMD EPYC).", "CCSD(T) in a triple-zeta basis, and MP2 in a quadruple-zeta one, in the DFT code, 4 runs (23 to 43 atoms): 98 to 418 s each on one H200.", "CCSD(T) in a triple-zeta basis, and MP2 in a quadruple-zeta one, in the DFT code, 2 runs (4 atoms): 3 to 4 s each on 4 vCPUs (AMD EPYC).", "CCSD(T) in a triple-zeta basis, and MP2 in a quadruple-zeta one, in the DFT code (20 atoms): 149 s on 16 vCPUs (AMD EPYC).", "search for the saddle point, with the learned potential OrbMol-v2 (43 atoms): 1,671 s on 4 vCPUs (AMD EPYC).", "PBE0-D3(BJ) saddle search and vibrations, in the DFT code (43 atoms): 2,252 s on 16 vCPUs (AMD EPYC).", "ωB97M-V saddle search, relaxations and vibrations, in the DFT code (43 atoms): 5,974 s on 32 vCPUs (AMD EPYC)."]}